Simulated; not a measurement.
{"formula": "NiV2O6·4H2O", "space_group": "C2/c", "property": "altermagnetism and spin splitting", "method": {"name": "r²SCAN+U (U = 2.4 eV on Ni and 1 eV on V)", "program": "dft", "known_error": "Its classing of a given order agreed with a second analysis for all 137 antiferromagnets in our tests, and r²SCAN overstated the largest splitting by 40% in the one metal that we set against photoemission (Yang et al., arXiv:2405.12575)."}, "notes": ["These values belong to the calculated collinear order, which may well not be the real one, and another order would have others.", "The remaining notes are on the crystal's structure and ground state.", "In our tests on oxides of divalent Mn or Ni, the gap in r²SCAN with a U was mostly too narrow, by up to 1.8 eV.", "r²SCAN+U can choose the wrong magnetic order, or give one to a crystal that really has none."], "caution": "Some of these results are doubtful; see the notes after them.", "structure": {"cell": {"a": 13.422, "b": 9.599, "c": 6.849, "beta": 112.04}, "sites": [["Ni", "4c", 0.25, 0.25, 0], ["V", "8f", 0.1046, 0.0315, 0.1941], ["O", "8f", 0.059, 0.0477, 0.4257], ["O", "8f", 0.1153, 0.3337, 0.7884], ["O", "8f", 0.1269, 0.3954, 0.4157], ["O", "8f", 0.1563, 0.1833, 0.1704], ["O", "8f", 0.2083, 0.0714, 0.8234], ["H", "8f", 0.1018, 0.4296, 0.8197], ["H", "8f", 0.1131, 0.3376, 0.6433], ["H", "8f", 0.1345, 0.326, 0.3177], ["H", "8f", 0.199, 0.43, 0.4939]], "relaxed_in": "r²SCAN+U (U = 2.4 eV on Ni and 1 eV on V)", "starting_structure": "a calculated one from the Materials Project"}, "values": {"is_altermagnet": true, "largest_spin_moment_within_a_sphere_μB": 1.71, "wave_type": "d", "mean_splitting_in_the_top_1_eV_of_filled_states_eV": 0.025, "mean_splitting_in_the_bottom_1_eV_of_empty_states_eV": 0.018, "largest_splitting_in_those_filled_states_eV": 0.148, "is_clearly_below_other_sorts_of_order": false, "best_other_order_less_best_altermagnet_meV_per_magnetic_atom": -0.1}, "ground_state": {"method": "r²SCAN+U", "program": "dft", "energy_above_hull_meV_per_atom": 15, "magnetic_order": "antiferromagnetic", "kind_of_order_is_decided_in_this_method": false}, "notes_on_the_results": {"notes": ["In the calculated order, spins are opposed in all of the Ni–Ni pairs at 5.90 Å and in all at 6.29 Å. The real crystal's pattern can be another.", "It is an altermagnet, of d-wave type. No translation or inversion takes one spin's atoms to the other's, but a twofold rotation does. So the two spins' bands are split, with a sign that changes across two surfaces through Γ. Of the orders that were searched, the best that isn't an altermagnet lies within 0.5 meV per Ni of it, which is too close to rank. That compares the best order of each sort on the structure and k-points of the search's rougher runs, and so leaves out what each gains by relaxing. An order that alternates from cell to cell is no altermagnet. For each of the 5 distinct ways to double the cell, the one that is most like this order was also run, with no atom moved from this order's own relaxed structure. The lowest of those, which alternates across the (100) planes, lies within 0.5 meV per Ni of it, which is too close to rank. The energy that is given for the best other order counts the lowest of the doubled cells too.", "The splittings leave out spin–orbit coupling, and are between each band and the same band of the other spin at its k-point. A mean splitting is over a mesh of 251 k-points that is skewed to keep off the planes where symmetry allows no splitting. The largest splitting found in the top 1 eV of the filled states is 0.15 eV, between −0.75 and −0.60 eV from the valence top, at the zone-boundary point k = (0.5, 0.5, 0). Bands are paired in order of energy, which understates a splitting where they cross. Here k is in the reciprocal axes of the conventional cell.", "The remaining notes are on the crystal's structure and ground state.", "The magnetic order is undecided, since the lowest states are too close to rank with confidence.", "The gap depends on the order: in r²SCAN+U and on the same k-points, another state, with a net moment of 2.0 μB per formula unit, has a gap that is 0.10 eV narrower."]}, "run_times": {"this_property": ["r²SCAN+U single point with band energies (42 atoms, 120 k-points, bands at 125 k-points, spin-polarised): 78 s on 16 vCPUs (AMD EPYC).", "r²SCAN+U single point, 6 runs (spin-polarised): from 34 s to 57 s (both of those: 84 atoms, 32 k-points) on 16 vCPUs (AMD EPYC), summing to 4.2 min.", "Together these used 88 vCPU-minutes."]}}